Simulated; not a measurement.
{"what": "Modifying a surface, as before an etch: added HBr, on bare MgO(100)", "coverage": "8 HBr molecules in the cell, which is 5.7 per nm², or 1/2 for each (1×1) cell of the unreconstructed face", "series": "The coverage changes, through 1, 4, 8, 12 and 16 in the cell.", "method": "Plane-wave PAW DFT in our DFT code, with a smooth cutoff centred on 570 eV, a Γ-centred 2×2 mesh, a dipole correction, and Gaussian smearing of 0.02 eV, extrapolated to zero. Slabs and gases were relaxed in r²SCAN+rVV10. RPBE, rev-vdW-DF2 and HSE06 are single points on the r²SCAN+rVV10 structures and lattice, and of those only rev-vdW-DF2 has dispersion. The cell keeps the untreated lattice, so a modified layer can be strained. Energies have no zero-point, thermal or spin–orbit terms, and none is a barrier. Each slab's energy had a search for lower electronic states, spin-polarised ones included (a lighter one in HSE06). Each gas is the lowest of a few shapes, in each functional's own lowest spin, which needn't be the measured ground state.", "starting_surface": "Mg₄₈O₄₈, over 140.8 Å². The slab was cut from the bulk crystal, with 3 planes, of which the lowest is held. Its back is bare and relaxed.", "search": "Basin hopping with short anneals, on the learned potentials PET-MAD-XS and PET-MAD-S (1.6), which have no spin, tried 26,994 structures, with the added atoms on the surface, in its bonds and beneath it. From the lowest, 200 more were tried on another learned potential. The lowest structures at a lower coverage (repeated at other sites), at a neighbouring coverage (after a further search) and with other added elements were also tried here, first on a learned potential. The surface's own atoms could move, but none was added or lost. A structure didn't count if a molecule had come off (but for a hydride that hydrogen bonds hold), if two like added atoms had bonded, if one lay among the held atoms, or if it stood over 6 Å above the starting top. DFT calculated 20 of them and relaxed 11, with PET-MAD-S choosing the optimiser's steps. The lowest in this cell needn't be the real surface's form, nor one that it can reach.", "known_errors": "This surface's values haven't been checked against measurements. On elemental metals, r²SCAN+rVV10 overbound 14 measured adatoms by a mean 12% of their bonds (0.41 eV), and RPBE erred by 5%. Against nine measured enthalpies of reactions among main-group gases, the bare electronic energies were off by a mean 2% (0.16 eV) in r²SCAN+rVV10, 8% in RPBE, 5% in rev-vdW-DF2 and 2% in HSE06. Against four of tungsten's fluorides, which also lack spin–orbit coupling, r²SCAN+rVV10 overbound by a mean 7% (0.9 eV). Removal energies haven't been checked against measurements, and aren't etch rates. They can jump by several eV between coverages, with how well the hole heals. Of about 1,600 whose remaining atoms another calculation also reached, a fifth were over 10% lower with the rest in its lowest known form. RPBE's removal energies can be far below the others'. In one test each on Si, TiN and HfO₂, relaxing the slabs in RPBE at its own volume raised them by 1, 5 and 19% (up to 0.65 eV), which closed under a fifth of that difference. A second search, twice as hard and from another seed, ended over 0.05 eV a cell above or below the first in 3 of 78 plain overlayers, and in 33 of 76 rebuilt layers. Those 33 differed by a median 3% of the mean reaction energy (0.04 eV), and four by over 10%. On the same structures and one k-point, VASP differed from our DFT code by a mean 0.7% in both 173 reaction energies (0.01 eV) and 100 removal energies (0.03 eV). Lower structures can still have been missed. A rebuilt layer's shift of levels depends on the structure that its search ended in, which all the methods share. In 76 such layers a second search moved it by a mean 22% (0.24 eV) in r²SCAN+rVV10, and by up to 2 eV, with a change of sign. It moved 78 plain overlayers' shifts by a mean 4%, and seven of those by 0.05 to 0.5 eV.", "lowest_structure_in_r²SCAN+rVV10": "Back bonds broken in the cell: 10. Added atoms that lie beneath a neighbour, other than H on N, O or a halogen: 0. Atoms other than H, N, O, S and halogens that lie over 1.2 Å from the starting places that they best match: 2 Mg (up to 5.2 Å; 2 lifted by over 1.5 Å, and at most 2.4). Still whole: 0 of the 8 HBr. New bonds among the surface's own atoms: 2 Mg–O.", "reaction_energies_eV (negative is downhill)": [{"reaction": "HBr(g) → HBr(surface, split or whole)", "mean_from_the_starting_surface": {"r²SCAN+rVV10": -1.38, "RPBE": -0.72, "rev-vdW-DF2": -1.17, "HSE06": -1.13}, "methods_on_its_sign": "they agree", "mean_from_4_to_8_in_the_cell": {"r²SCAN+rVV10": -1.28, "RPBE": -0.56, "rev-vdW-DF2": -1.08, "HSE06": -0.97}}], "taking_off_an_atom": {"about": "The energy to take one atom of the surface into the gas, alone or with ligands from within 5 Å. PET-MAD-S ranked up to 12 unlike atoms that have enough within that reach, mostly with only their own and the nearest others, and DFT relaxed what the easiest of those left behind. That had no further search, so each value is an upper bound on its reaction's energy in this cell. A lone atom was taken from a modified site. Bonds and moves are net changes, since a like atom can drop into the hole. Only these products were tried.", "from_this_surface": [{"leaves_as": "MgBr₂(g)", "its_unpaired_electrons_in_r²SCAN+rVV10": 0, "energy_eV": {"r²SCAN+rVV10": 2.87, "RPBE": 1.26, "rev-vdW-DF2": 2.47, "HSE06": 2.05}, "methods_on_the_sign": "they agree", "bonds_cut": {"Mg–O": 1, "Mg–Br": 3}, "its_ligands": "It had 2 of its 2 ligands already.", "atoms_tried": 6, "largest_move_of_the_rest_Å": 0.89}, {"leaves_as": "H₂O(g)", "its_unpaired_electrons_in_r²SCAN+rVV10": 0, "energy_eV": {"r²SCAN+rVV10": 2.07, "RPBE": 1.22, "rev-vdW-DF2": 1.89, "HSE06": 1.71}, "methods_on_the_sign": "they agree", "bonds_cut": {"Mg–O": 4, "O–H": 1}, "net_bonds_gained_by_the_rest": {"Mg–Br": 3}, "its_ligands": "It had 1 of its 2 ligands, and took 1 from other atoms.", "atoms_tried": 6, "largest_move_of_the_rest_Å": 1.97}]}, "the_modified_layer": {"about": "All in r²SCAN+rVV10, as means over each group. For the surface's own atoms, two numbers are the values before and after the modification. Bonds are judged by distance. A back bond joins two of the starting surface's atoms, other than H and terminal groups, and counts as broken once it's 25% longer or another atom has gone into it. ICOHP (more negative for a stronger covalent bond, and not a bond energy) and the bond order ICOBI come from our DFT code's own, still provisional projection, and compare only between bonds of the same elements. Bader's charges are left out where their basins are in doubt. Löwdin's depend on the projection, and show only trends. An H on an anion can lie near enough to Mg to count as bonded to it, here and in the removals, which is only a contact.", "added_atoms": [{"atoms": "6 Br, bonded to 2 Mg", "height_over_those_Å": 1.51, "Bader_charge_e": -0.84, "Löwdin_charge_e": -0.65, "Br–Mg": {"length_Å": 2.587, "range_Å": [2.43, 2.78], "ICOHP_eV": -1.42, "ICOBI": 0.21}}, {"atoms": "2 Br, held by hydrogen bonds alone", "Bader_charge_e": -0.65, "Löwdin_charge_e": -0.45}, {"atoms": "8 H, bonded to 1 O", "height_over_those_Å": 0.76, "Bader_charge_e": 0.58, "Löwdin_charge_e": 0.33, "H–O": {"length_Å": 0.991, "ICOHP_eV": -9.06, "ICOBI": 0.71}}], "lowest_and_highest_added_atom_over_the_starting_top_Å": [0.75, 2.75], "mean_distance_to_the_nearest_like_added_atom_Å": {"Br": 3.83, "H": 2.19}, "the_surface's_atoms": [{"atoms": "6 Mg, bonded to 1 Br of the added atoms", "rise_Å": 0.12, "Bader_charge_e": [1.74, 1.74], "change_of_Löwdin_charge_e": -0.02, "back_bonds_an_atom": {"before": 5.0, "kept": 5.0}, "kept_back_bonds": {"to": "O", "length_Å": [2.095, 2.11], "ICOHP_eV": [-1.37, -1.28], "ICOBI": [0.161, 0.134]}}, {"atoms": "2 lifted Mg, bonded to 3 Br of the added atoms", "rise_Å": 2.43, "Bader_charge_e": [1.74, 1.69], "change_of_Löwdin_charge_e": -0.09, "back_bonds_an_atom": {"before": 5.0, "kept": 0.0, "broken": 5.0, "new": {"O": 1.0}}}, {"atoms": "8 O, bonded to 1 H of the added atoms", "rise_Å": 0.01, "Bader_charge_e": [-1.74, -1.54], "change_of_Löwdin_charge_e": 0.3, "back_bonds_an_atom": {"before": 5.0, "kept": 4.0, "broken": 1.0}, "kept_back_bonds": {"to": "Mg", "length_Å": [2.104, 2.123], "ICOHP_eV": [-1.45, -1.18], "ICOBI": [0.171, 0.122]}}], "broken_back_bonds_in_the_cell": 10, "held_by_hydrogen_bonds_alone": {"Br⁻": 2}}, "levels_eV": {"about": "The edges are the highest filled and lowest empty levels on the mesh, from the vacuum over the top face. The whole slab's are often states of its untreated back, so the upper half's take only levels with a third or more of their weight above about the starting slab's middle, and can jump by 1 eV or more as a level crosses that share. They are a thin slab's, which may be surface states, and aren't the bulk's ionisation energy or electron affinity.", "edges": {"r²SCAN+rVV10": {"before": {"whole_slab": [-5.46, -1.36], "upper_half": [-5.46, -1.36]}, "after": {"whole_slab": [-7.52, -3.93], "upper_half": [-7.52, -2.84]}}, "HSE06": {"before": {"whole_slab": [-6.11, -1.23], "upper_half": [-6.11, -1.23]}, "after": {"whole_slab": [-8.02, -3.93], "upper_half": [-8.02, -2.71]}}}, "rise_of_the_vacuum_level_over_the_held_atoms'_potential": {"r²SCAN+rVV10": 2.73, "RPBE": 2.69, "rev-vdW-DF2": 2.56, "HSE06": 2.86}}, "other_structures": {"others_that_r²SCAN+rVV10_relaxed_to_within_0.01_to_0.2_eV_a_cell": 0, "some_with_other_sites_or_bonds (which needn't be the next lowest)": [{"r²SCAN+rVV10_energy_above_this_one_eV_a_cell": 2.28, "added_atoms": "6 H bonded to 1 O; 4 Br bonded to 1 H and 1 Mg; 4 Br bonded to 1 Mg; 2 H bonded to 2 Br. Broken bonds of the surface's own: 0."}]}, "structure": {"about": "Relaxed in r²SCAN+rVV10, in Cartesian Å, and without its 32 deepest atoms.", "cell": [[11.866, 0.0, 0.0], [0.0, 11.866, 0.0], [0.0, 0.0, 24.0]], "added": ["Br 2.45 5.27 8.99", "Br 5.26 2.47 8.99", "Br 8.39 11.20 8.99", "Br 11.19 8.40 8.99", "Br 3.29 9.23 8.98", "Br 9.22 3.30 8.98", "Br 6.09 6.10 8.55", "Br 0.16 0.17 8.55", "H 4.81 4.83 7.04", "H 10.75 10.76 7.04", "H 10.78 1.11 7.02", "H 4.84 7.04 7.02", "H 1.10 10.79 7.02", "H 7.03 4.86 7.02", "H 7.02 7.03 7.00", "H 1.09 1.10 7.00"], "others": ["Mg 1.57 7.51 8.63", "Mg 7.50 1.58 8.63", "O 1.45 7.40 6.48", "O 7.39 1.47 6.48", "Mg 3.01 8.96 6.36", "Mg 8.95 3.02 6.36", "Mg 2.84 5.87 6.31", "Mg 5.86 2.85 6.30", "Mg 8.77 11.80 6.30", "Mg 11.79 8.78 6.30", "O 4.37 4.38 6.28", "O 10.31 10.32 6.28", "O 4.38 7.47 6.26", "O 10.31 1.54 6.26", "O 1.53 10.32 6.26", "O 7.46 4.39 6.26", "Mg 2.95 2.96 6.25", "Mg 8.88 8.89 6.25", "O 7.48 7.49 6.24", "O 1.55 1.56 6.24", "Mg 11.82 5.90 6.19", "Mg 5.89 11.83 6.19", "Mg 11.85 3.06 6.17", "Mg 3.05 11.86 6.17", "Mg 5.92 8.99 6.17", "Mg 8.98 5.93 6.17", "O 4.46 10.40 6.15", "O 10.39 4.47 6.14", "O 1.44 4.42 6.12", "O 4.41 1.45 6.12", "O 7.37 10.35 6.12", "O 10.34 7.38 6.12", "O 2.94 8.88 4.19", "O 8.87 2.95 4.19", "O 2.95 5.94 4.18", "O 5.93 2.96 4.18", "O 8.88 0.01 4.18", "O 11.86 8.90 4.18", "O 2.96 2.97 4.14", "O 8.89 8.90 4.14", "Mg 4.47 7.36 4.14", "Mg 7.35 4.48 4.14", "Mg 10.40 1.43 4.14", "Mg 1.41 10.41 4.14", "Mg 4.48 4.49 4.13", "Mg 10.41 10.42 4.13", "O 11.84 2.94 4.12", "O 2.92 11.85 4.12", "O 5.91 8.87 4.12", "O 8.86 5.92 4.12", "Mg 1.48 7.43 4.12", "Mg 7.41 1.49 4.12", "Mg 1.42 1.43 4.11", "Mg 7.35 7.36 4.11", "O 0.00 5.95 4.11", "O 5.94 0.02 4.11", "Mg 1.48 4.44 4.10", "Mg 4.43 1.49 4.10", "Mg 7.41 10.37 4.10", "Mg 10.36 7.42 4.10", "Mg 4.42 10.36 4.10", "Mg 10.35 4.43 4.10", "O 11.84 11.85 4.03", "O 5.91 5.92 4.03"]}, "beyond_DFT": {"method": "The RPA is exact exchange and the random-phase approximation's correlation on PBEsol's orbitals, in our DFT code, as single points without spin on the r²SCAN+rVV10 structures, and rSE adds renormalised single excitations. The slabs have one shifted k-point, or 2×2 where that needed a large correction, and 10 Å or more of vacuum, and the response a cutoff of 200 eV, with our DFT code's own corrections for the mesh and that cutoff. A 2×2 mesh moved three such energies by at most 2%, and six with large corrections by 1 to 22% (about 0.02 eV at most). 400 eV moved three on Si(100) by about 1%. These values haven't been checked against measurements.", "k_mesh": "1×1", "reaction": "HBr(g) → HBr(surface, split or whole)", "mean_from_the_starting_surface_eV": {"RPA": -1.15, "RPA+rSE": -1.19}}, "run_times": ["r²SCAN+rVV10 relaxation of the starting surface in our DFT code, with other functionals' single points (96 atoms): 592 s on 16 vCPUs (AMD EPYC).", "r²SCAN+rVV10 relaxations of a gas in our DFT code, with other functionals' single points, 3 runs (2 to 3 atoms): 320 to 800 s each on 8 vCPUs (AMD EPYC).", "relaxations with the treatment undone, on the learned potential PET-MAD-S (1.6): 23 s on 16 vCPUs (Intel Xeon).", "HSE06 single points in our DFT code, from r²SCAN+rVV10's states (96 atoms): 1,001 s on 32 vCPUs (AMD EPYC 9755).", "basin hopping on the learned potentials PET-MAD-XS and PET-MAD-S (1.6), 4 runs (112 atoms): 3,188 to 4,139 s each on 16 vCPUs (AMD EPYC).", "random changes to structures, with no calculation: 11 s on 4 vCPUs (AMD EPYC).", "relaxations with a learned potential, and not DFT, 4 runs (112 atoms): 1 to 30 s each on one shared H100.", "r²SCAN+rVV10 relaxations of a coverage's candidates in our DFT code, with other functionals' single points (112 atoms): 1,693 s on 16 vCPUs (AMD EPYC).", "r²SCAN+rVV10 relaxations of the surfaces that products leave behind, in our DFT code, with other functionals' single points (109 atoms): 2,476 s on 16 vCPUs (Intel Xeon).", "HSE06 single points in our DFT code, from r²SCAN+rVV10's states (112 atoms): 93 s on one H100.", "the RPA on PBEsol's orbitals, in our DFT code, 2 runs (96 to 112 atoms): 44 to 45 s each on one H100.", "the RPA on PBEsol's orbitals, in our DFT code (2 atoms): 13 s on one H200."]}